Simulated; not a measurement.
{"step": "Ni(CH2CHCH2)(CH2CHCH)* → Ni(CH2CHCH2)* + CH2CHCH*", "face": "NiSi(111)", "about": "Part of a network of reactions for the thermal atomic layer deposition of NiSi on itself. The slab was cut from the crystal at rev-vdW-DF2's lattice (a = 5.156, b = 3.364, c = 5.600 Å), and is 8.2 Å thick, with its lowest 57% of atoms held and Ni and Si outermost. In rev-vdW-DF2 it had the lowest surface energy, by only 1 to 3%, of 39 endings of 9 low-index faces that aren't polar, each in its smallest cell, at chemical potentials midway between those of the film's equilibria with its two neighbouring solids. In rev-vdW-DF2's tests of this slab with Cl, CO and an adatom, a finer k-mesh than the energies' moved an energy of adsorption by up to 0.01 eV (0.8%), a wider cell (where the site was the same) by 0.009 eV (0.7%), and more held layers by 0.03 eV (2.3%), where the percentages are of those energies' mean size.", "method": "Plane-wave PAW DFT in our DFT code. rev-vdW-DF2 made the structures and vibrations, from starts that learned potentials proposed, and r²SCAN+rVV10, optB88-vdW and RPBE are single points on those structures. optB88-vdW is close kin to rev-vdW-DF2, so their agreement shows little, and RPBE has no dispersion, so it binds large fragments too weakly. A star marks what is adsorbed. Each fragment is alone in its cell on a clean face, where a film that grows is crowded and rough. Energies are electronic, with no zero-point energy unless they say so. The slab is Ni42Si48, with its lowest 51 atoms held, in a cell of 1.16 nm² by 25 Å, with a dipole correction. Its k-mesh is 2×2 shifted for structures and 3×3 shifted for energies, which are extrapolated from a Gaussian smearing of 0.2 eV. Each energy had a search for lower electronic states. rev-vdW-DF2's also tested for a magnet, and the other methods have spin only where it found one. Wavenumbers are with the slab held still, so by the reduced mass the stretch of a bond to one of its atoms is too low, by up to about half where that atom is much the lighter. Reactants and products are each at their lowest found, and apart, from runs that aren't among those timed here. Atoms count as bonded within 1.22 times the sum of their covalent radii plus 0.1 Å, and hollows of different stacking aren't told apart.", "search": "The learned potential PET-MAD began 32 scans, and refined the lowest, which it also tried at 24 other places. Another learned potential climbed from 32 copies of the lowest tops. A second search began from a low pose of Ni(CH2CHCH2)(CH2CHCH)* that DFT had relaxed. DFT tried 3 of the lowest paths, and a lower one may exist. Moves between sites and conformers are taken to be faster than the step. One calculator jumped between all these structures, which is the likely cause of any warning on its trajectory's energy.", "known_errors": ["Against 15 barriers of small molecules on Ru, Rh, Ir and NiAl, derived from measurements (three are those of functionals that match molecular beams, one of them RPBE), the mean absolute error was 0.41 eV (46% of the mean size) in rev-vdW-DF2, 0.50 (55%) in r²SCAN+rVV10, 0.35 (39%) in optB88-vdW and 0.16 (18%) in RPBE. On average rev-vdW-DF2 put the 7 from the gas 0.56 eV (77%) too low, the 5 splittings on the surface 0.29 eV (31%) too low and the 3 recombinations 0.28 eV (22%) too high. In rev-vdW-DF2, 29 differences between them of over 0.2 eV (0.87 on average) were 58% off, and 86% had the right sign. So rev-vdW-DF2 missed our pass mark (0.2 eV and 25%, with differences under 50% off and 85% right in sign). RPBE met it. Trends between faces are barely tested. No measured case had a halogen, a precursor or a large ligand, or was on Mo or a silicide.", "In all 26 whole reactions that were checked against tabulated enthalpies (of metal halides, carbonyls and RuO₄), all four methods put the way from the gaseous precursor to the film too far uphill, by a mean 1.6 to 1.9 eV a molecule (47% to 57% of the mean size). Their spread doesn't show this error, and how it's shared among the steps is unknown.", "A random 162 steps were searched again on PET-MAD alone, about three times as hard and from another seed. In rev-vdW-DF2 its top was over 0.1 eV lower (about 14% of a typical barrier) in 24, and that much higher in 11. Only 10 of the lower ones were converged saddles that lead to the products, and those were at most 0.5 eV lower.", "As a test of the program alone, VASP made r²SCAN+rVV10 single points on the same structures for 1099 steps of smaller fragments without spin. Its barriers differed from our DFT code's by a mean 0.004 eV (0.6% of their mean size), and by at most 0.03."], "outcome": "The top is a saddle that was converged on DFT's forces, with a negative curvature along its mode. DFT relaxations from its two sides gave the structures before and after it. Those could stop at 0.05 eV/Å, so either may be a shelf and no true minimum.", "top_above_the_reactants_eV": {"rev-vdW-DF2": 0.04, "r²SCAN+rVV10": 0.02, "optB88-vdW": 0.05, "RPBE": 0.06, "range": "0.04 eV, of values near zero (0.03 eV without RPBE)"}, "reaction_energy_eV": {"rev-vdW-DF2": -0.59, "r²SCAN+rVV10": -0.68, "optB88-vdW": -0.56, "RPBE": -0.57, "range": "0.12 eV, 20% of their mean size (0.12 eV without RPBE)", "signs": "agree"}, "rates": {"about": "By transition-state theory, at kT/h over the highest in free energy of the top and the two sides, with no tunnelling, diffusion or count of equivalent paths. Where two fragments meet, a constant is per site, and is to be multiplied by both coverages. The adsorbate's atoms vibrate harmonically on a rigid slab, with imaginary modes and those under 50 cm⁻¹ raised to that, which understates the entropy of what is loosely bound.", "°C": [200, 300, 400], "forward": {"rev-vdW-DF2_zero_point_change_to_the_top_eV": -0.01, "rev-vdW-DF2_prefactor_over_the_top_at_300_°C_per_s": "3.0e+12", "log10_rate_constant_per_s": {"rev-vdW-DF2": [12.2, 12.2, 12.3], "r²SCAN+rVV10": [12.4, 12.4, 12.4], "optB88-vdW": [12.0, 12.1, 12.2], "RPBE": [12.0, 12.1, 12.1], "range": [0.4, 0.3, 0.3], "range_without_RPBE": [0.4, 0.3, 0.2]}}, "backward": {"rev-vdW-DF2_zero_point_change_to_the_top_eV": -0.03, "rev-vdW-DF2_prefactor_over_the_top_at_300_°C_per_s": "1.1e+13", "log10_rate_constant_per_s": {"rev-vdW-DF2": [6.6, 7.8, 8.6], "r²SCAN+rVV10": [5.9, 7.2, 8.1], "optB88-vdW": [6.9, 8.0, 8.8], "RPBE": [6.7, 7.8, 8.6], "range": [1.0, 0.8, 0.7], "range_without_RPBE": [1.0, 0.8, 0.7]}}}, "in_rev-vdW-DF2": {"apart": {"Ni(CH2CHCH2)(CH2CHCH)*": "Ni to 1 Ni and 3 Si; C to 1 Si (×3)", "Ni(CH2CHCH2)*": "Ni to 1 Ni and 3 Si; C to 1 Si", "CH2CHCH*": "C to 1 Ni and 1 Si; C to 1 Ni; C to 1 Si"}, "along_the_path": {"before": {"eV_against_the_top_on_the_structures_mesh": -0.05, "parting_Ni1–C10_Å": 2.06, "bonded": "Ni to 1 Ni and 3 Si; C to 1 Si (×3)"}, "top": {"eV_against_the_top_on_the_structures_mesh": 0.0, "parting_Ni1–C10_Å": 2.35, "bonded": "Ni to 1 Ni and 3 Si; C to 1 Si (×3)"}, "after": {"eV_against_the_top_on_the_structures_mesh": -0.14, "parting_Ni1–C10_Å": 3.08, "bonded": "Ni to 1 Ni and 3 Si; C to 1 Si (×2); C to 1 Ni and 1 Si; C to 1 Ni"}}, "at_the_top": {"bonds_to_the_slab_Å": {"Ni1–Si(s)": [2.27, 2.29, 2.31], "Ni1–Ni(s)": [2.66], "C7–Si(s)": [1.95], "C10–Si(s)": [1.93], "C14–Si(s)": [1.93]}, "own_bonds_Å": {"Ni1–C2": 2.11, "C2–C5": 1.38, "C5–C7": 1.5, "Ni1–C10": 2.35, "C10–C12": 1.38, "C12–C14": 1.49}, "bader_charge_e": -1.97, "bader_charges_e": {"Ni1": -0.11, "C2": -0.13, "C5": -0.06, "C7": -0.58, "C10": -0.69, "C12": -0.04, "C14": -0.62}, "work_function_eV": {"clean": 4.92, "with_it": 4.04}, "d_band_centre_of_the_bonded_atoms_when_clean_eV": -1.9, "largest_move_of_a_slab_atom_Å": 0.17, "wavenumbers_cm-1": "63i 73 106 138 142 146 174 184 201 226 298 352 382 399 493 526 556 686 709 715 740 851 880 927 937 945 997 1052 1076 1094 1166 1198 1253 1288 1365 1384 1395 1431 1512 2897 2920 2979 2986 3003 3016 3022 3035 3109", "structure_Å": "Ni1 0.00 0.00 0.98; C2 -0.85 0.16 2.91; H3 0.00 -0.21 3.48; H4 -1.11 1.21 3.03; C5 -1.77 -0.74 2.40; H6 -1.53 -1.81 2.45; C7 -3.17 -0.42 1.97; H8 -3.86 -1.14 2.45; H9 -3.46 0.60 2.27; C10 2.26 -0.04 1.63; H11 2.46 -1.00 2.13; C12 2.86 1.05 2.23; H13 3.46 0.84 3.13; C14 2.79 2.48 1.83; H15 1.75 2.86 1.82; H16 3.38 3.11 2.51; Si(s) -1.08 -1.26 -0.60; Ni(s) -1.86 1.06 -0.60; Si(s) 0.24 1.86 -0.36; Si(s) 1.89 -0.28 -0.25; Si(s) -3.37 -0.55 0.04; Si(s) 3.42 2.66 0.02"}}, "run_times": ["a search for a fragment's poses with the learned potential PET-MAD (106 atoms): 1,511 s on 16 vCPUs (Intel Xeon).", "a search for a step's saddles with the learned potential PET-MAD, 2 runs (106 atoms): 1,277 to 1,762 s each on 16 vCPUs (AMD EPYC, Intel Xeon).", "rev-vdW-DF2 search for a saddle and its ends in our DFT code, with the learned potential PET-MAD choosing the steps, 3 runs (106 atoms): 536 to 723 s each on 16 vCPUs (AMD EPYC, Intel Xeon).", "rev-vdW-DF2 relaxation of a slab in our DFT code (90 atoms): 40 s on 16 vCPUs (AMD EPYC).", "rev-vdW-DF2 single point on a slab in our DFT code, with a search for lower electronic states, 3 runs (90 to 106 atoms): 27 to 308 s each on 16 vCPUs (AMD EPYC).", "r²SCAN+rVV10 single point on a slab in our DFT code, with a search for lower electronic states, 2 runs (90 to 106 atoms): 126 to 195 s each on 16 vCPUs (AMD EPYC).", "optB88-vdW single point on a slab in our DFT code, with a search for lower electronic states, 2 runs (90 to 106 atoms): 44 to 79 s each on 16 vCPUs (AMD EPYC, Intel Xeon).", "RPBE single point on a slab in our DFT code, with a search for lower electronic states, 2 runs (90 to 106 atoms): 29 to 73 s each on 16 vCPUs (AMD EPYC, Intel Xeon).", "searches for saddles and their ends with a learned potential, and not DFT (106 atoms): 31 s on one shared H100.", "rev-vdW-DF2 force constants of an adsorbate by finite differences in our DFT code, 3 runs (106 atoms): 409 to 621 s each on 16 vCPUs (AMD EPYC)."]}